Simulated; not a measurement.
{"formula": "Y3N2S", "space_group": "P-3m1", "property": "optical response and colour of a metal", "method": {"name": "r²SCAN", "program": "dft", "known_error": "In our tests on 21 metals, its reflectance near 633 nm missed the measured one by 4 percentage points in the median, but by 19 to 28 in copper, TiN and AuAl₂, and in an earlier test by 38 in VN."}, "notes": ["The spectrum is that of independent particles, without local fields or spin–orbit coupling. The free electrons' damping isn't calculated, but taken as 0.1 eV. The transitions between bands are smeared by 0.1 eV, and their lifetimes, which would smooth peaks and dips, are left out.", "A reflectance is a flat surface's at normal incidence, and the colour is that of its mirror reflection in daylight. They and ε are means over polarisations. The film is free-standing and has that mean ε, and the sunlight is AM1.5G. The sphere is far smaller than the wavelength, and a value for a range is a mean over photon energy. The dip is the lowest clear local minimum from 390 to 750 nm, and its place is only rough.", "The lowest plasmon is taken as the first energy at which ε₁ rises through zero with an ε₂ under 2, or under 5 if that zero is sharp. The strongest peak of energy loss can lie far higher."], "structure": {"cell": {"a": 3.566, "c": 9.085}, "sites": [["Y", "1a", 0, 0, 0], ["Y", "2d", "1/3", "2/3", 0.2949], ["N", "2d", "1/3", "2/3", 0.8402], ["S", "1b", 0, 0, 0.5]], "relaxed_in": "r²SCAN", "starting_structure": "a calculated one from the Open Quantum Materials Database"}, "values": {"unscreened_plasma_energy_of_free_electrons_eV": 3.91, "least_unscreened_plasma_energy_over_polarisations_eV": 2.06, "polarisation_of_plasmon_and_onset": "across c", "lowest_plasmon_eV": 1.91, "interband_onset_eV": 0.7, "width_of_clear_window_above_plasmon_eV": 1.16, "reflectance_percent": {"450 nm": 12, "550 nm": 9, "633 nm": 21, "650 nm": 26}, "permittivity_at_633_nm": {"ε1": -0.38, "ε2": 2.1}, "dip_in_reflectance": {"wavelength_nm": 510, "reflectance_percent": 8}, "interband_ε2": {"0.5 eV": 0.01, "0.75 eV": 5.8, "1 eV": 24, "1.25 eV": 9.2, "1.5 eV": 3.9, "2 eV": 1.8, "3 eV": 0.63, "5 eV": 5.2}, "plasmonic_quality_−ε1/ε2_at_633_nm": 0.18, "colour_CIELAB": {"L*": 40, "a*": 20, "b*": -1, "C*": 20}, "sunlight_absorbed_by_an_opaque_piece_percent": 55, "daylight_through_a_10_nm_film_percent": 86, "width_of_hyperbolic_range_eV": 0.44, "absorption_of_a_small_sphere_in_water_um2_per_um3": {"400 to 700 nm": 12, "700 to 1350 nm": 26}, "mean_interband_ε2_from_800_to_2500_nm": 9.6}, "ground_state": {"method": "r²SCAN", "program": "dft", "energy_above_hull_meV_per_atom": 0, "magnetic_order": "none"}, "notes_on_the_results": {"notes": ["The free electrons' plasma energy is 3.91 eV (4.6 across c and 2.1 along c). The plasmon is given for light polarised across c, where the crystal conducts best. With the transitions between bands, the lowest plasmon lies at 1.91 eV, where that polarisation's ε₁ rises through zero and ε₂, with the free electrons' part, is 1.2. By axis, the lowest plasmons are: 1.91 eV across c and none under 8 eV (a zero at 0.40 eV is too damped) along c.", "Up to 8 eV, the mean ε₂ of the transitions between bands has a local peak of 24 at 1.0 eV. For light polarised across c, the ε₂ of the transitions between bands first reaches 1 at 0.70 eV. It stays under 1 from the plasmon up to 3.07 eV, which is a clear window of 1.16 eV.", "At 633 nm, by axis, ε is 0.33 + 1.1i across c and −1.8 + 4.1i along c. Depending on the polarisation, it reflects 11% across c and 41% along c, a contrast of 29 points by the unrounded values.", "Between 0.5 and 5 eV, a small sphere of it in water absorbs with its most prominent peak at 1.58 eV, where its cross-section for each volume is 69 μm² per μm³ and ε is −3.2 + 1.8i for the polarisation that absorbs most. The sphere's plasmon needs ε₁ near −3.5 and a small ε₂.", "From 0.44 eV to 0.88 eV the crystal is hyperbolic: ε₁ is negative for one polarisation and positive for another, and in both larger in size than ε₂. The loss matters least at 0.61 eV, where ε is −44 + 9.1i across c and 23 + 2.8i along c. Its lower end is set by the positive ε₁, and just beyond it ε is 4.1 + 5.1i along c. Its upper end is set by the positive ε₁, and just beyond it ε is 37 + 40i along c."]}, "run_times": {"this_property": ["r²SCAN single point with independent-particle optics (6 atoms, 576 k-points, 71 bands, k·p interpolation between the k-points): 38 s on 4 vCPUs (AMD EPYC)."]}}